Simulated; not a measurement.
{"material": "amorphous SiO₂/largely crystalline HfO₂ with an oxide layer of 75% In and 25% Ti", "family": "dipole layers between amorphous silica and largely crystalline hafnia", "design": {"dopant": "In", "codopant": "Ti", "share": 25}, "added_cations_1e14_per_cm2": {"In": 5.44, "Ti": 1.81}, "method": "Learned potentials made this structure. NEP89 quenched the two films, and PET-MAD relaxed them, and then, with every mass set to 25 u, melted the middle of the stack at 5000 K, held it at 3200 K for 4.5 ps, cooled it to 1400 K in 9 ps and then to 100 K, and relaxed it. r²SCAN at 500 eV (PAW, Γ point, dipole correction) then relaxed it for up to 12 steps, towards 0.12 eV/Å. Atoms tagged 0 stayed where the potentials put them, and those tagged 2 moved as one body. The undoped stacks' and crystalline oxides' values were calculated beforehand in the DFT code, with the same PAW files. A threshold shift is the vacuum step of a blank, which is the same stack with a layer of HfO₂, less this stack's.", "check_against_measurements": "This method missed its check: for six elements, differences between mean shifts were 0.32 V off, where 0.25 was allowed and predicting no change gives 0.44. That supports a large change's direction, and not its size. The other quantities are unchecked. No measured shift was compared for In. Measured with Ti alone, in other stacks: about +0.25 V for 1 nm of its oxide (Maeng et al., Applied Physics Letters 96, 082905, 2010).", "limits": "There is no silicon channel, gate metal or fixed charge, and the layer was put at the interface by hand. The potentials have no explicit long-range electrostatics. PET-MAD's energies favour large dipoles more than r²SCAN's do, so it probably exaggerates differences between layers. The slab's free faces can set its gap. The melt's height is fixed by an assumed volume for each oxide, which the added thickness mostly repeats.", "note": "This is one small glass. Its step scatters from glass to glass by 0.6 to 1.2 V, depending on the layer, so only the mean of many is a prediction. A state's shares are as the DFT code divides it among the atoms, and another division would give other shares.", "zero_of_the_shifts": "The blank only adds HfO₂ to HfO₂, which should shift nothing, yet its vacuum step lies 0.26 ± 0.05 V from that of the stack with no layer, for an unknown cause. So the zero of these shifts is unsure by about that much, and those from the blank were mostly more negative than the measured ones. This layer's mean shift is negative from the blank and positive from the stack with no layer, so the calculation doesn't show which way it moves a threshold.", "threshold_shift_of_all_cells_V": {"mean": -0.043, "standard_error": 0.065, "cells": 127, "mean_from_the_stack_with_no_layer": 0.22}, "r2SCAN": {"vacuum_step_hafnia_less_silica_eV": -2.189, "slab_gap_eV": 3.378, "highest_filled_state_shares": {"O": 0.96, "Si": 0.03, "Hf": 0.0, "In": 0.01, "Ti": 0.0}, "lowest_empty_state_shares": {"O": 0.36, "Si": 0.0, "Hf": 0.06, "In": 0.16, "Ti": 0.42}, "threshold_shift_V": 0.596, "largest_force_left_eV_per_angstrom": 0.066, "dopants": {"In": {"effective_coordination_number": 4.92, "oxygen_bond_angstrom": 2.127, "share_of_its_oxygens_on_Si": 0.09, "share_of_its_oxygens_on_Hf": 0.73}, "Ti": {"effective_coordination_number": 4.52, "oxygen_bond_angstrom": 1.896, "share_of_its_oxygens_on_Si": 0.1, "share_of_its_oxygens_on_Hf": 0.7}}, "Si_O_Si_bridges": 46, "oxygens_on_one_Si": 4, "O_O_bonds": 0}, "structure_from_the_learned_potentials": {"cell_angstrom": [10.5, 10.5, 29.0], "elements": "O O O Si O O Si O O Si Si Si O O Si Si O Si O Si O Si Si Si O O Si O Si O O O Si Si O O Si O O Si O O Si O O O O O O O O O O Si O Si Si O O Si O O O O O O O O Si O O O O O O O Hf Hf Hf Hf Hf Hf O Hf O Hf O O O O Hf O Hf O O O Hf O O Hf O O O O O O Hf Hf O O O O Hf Hf O O O O O O O O O O Hf O O O O O Hf Hf Hf Hf O Hf O Hf O O O O O Hf In In O O O In In In Ti O Ti O O O O O In O O O O", "tags": "100100001000001110111101111100100010100001000010111100110001100001110101211222212111111212221122221122111111212121212111212221212211222212121221111111111111111111111", "positions_angstrom": [[1.119, 0.081, 13.048], [1.394, 6.51, 7.469], [8.62, 4.161, 5.212], [0.418, 6.411, 11.044], [8.257, 10.079, 8.751], [5.277, 7.773, 5.683], [3.845, 8.242, 6.251], [9.301, 0.424, 6.65], [5.677, 8.771, 9.763], [4.896, 7.31, 8.962], [1.675, 0.043, 8.837], [8.517, 4.153, 8.34], [9.757, 8.275, 7.383], [2.667, 0.768, 7.8], [7.181, 9.523, 10.028], [6.919, 2.08, 11.025], [5.504, 1.953, 14.964], [6.628, 7.547, 6.537], [4.339, 6.14, 9.874], [2.387, 0.156, 12.042], [4.025, 2.217, 9.935], [7.429, 7.487, 12.289], [4.367, 3.67, 6.254], [4.339, 8.202, 12.931], [8.432, 10.339, 14.624], [9.878, 5.219, 11.49], [8.336, 4.775, 11.228], [0.356, 7.53, 12.235], [2.022, 5.938, 6.086], [6.277, 7.185, 8.104], [7.923, 8.433, 11.034], [3.202, 4.806, 6.12], [3.911, 0.792, 6.79], [8.727, 9.536, 7.301], [6.54, 2.588, 9.523], [3.847, 7.892, 7.855], [10.213, 7.194, 13.712], [3.892, 2.138, 5.832], [4.679, 3.568, 7.844], [0.535, 7.675, 8.19], [0.061, 2.708, 6.38], [8.046, 3.176, 11.554], [7.195, 4.681, 5.882], [7.486, 8.92, 6.47], [1.434, 8.998, 8.433], [0.747, 5.16, 5.37], [1.122, 9.053, 18.199], [3.81, 9.864, 6.009], [0.037, 7.09, 9.625], [7.134, 0.459, 10.886], [5.997, 8.114, 12.766], [3.072, 1.646, 12.288], [7.202, 4.192, 7.42], [10.064, 4.243, 6.031], [0.419, 5.788, 14.09], [3.45, 5.698, 11.21], [5.148, 2.332, 8.772], [7.341, 6.294, 5.821], [0.371, 0.977, 8.636], [4.105, 2.599, 11.515], [2.041, 0.06, 10.427], [2.702, 7.331, 5.497], [9.688, 4.899, 7.483], [8.979, 2.593, 8.456], [5.714, 4.137, 5.404], [1.883, 5.749, 10.851], [3.817, 4.2, 11.7], [8.154, 4.955, 9.646], [9.943, 1.676, 7.505], [3.784, 6.816, 12.29], [5.21, 1.019, 7.786], [3.558, 9.493, 12.28], [9.981, 0.852, 23.788], [4.559, 1.768, 18.157], [1.076, 4.106, 17.741], [1.232, 3.245, 21.772], [2.984, 4.662, 22.254], [1.232, 1.999, 23.36], [8.237, 7.244, 23.363], [9.905, 5.791, 18.296], [6.484, 4.663, 22.253], [8.124, 3.311, 19.688], [4.781, 4.546, 18.085], [8.342, 8.383, 19.59], [7.367, 1.959, 17.049], [1.049, 4.531, 15.523], [1.878, 6.991, 16.547], [8.243, 8.493, 21.781], [10.471, 10.358, 16.404], [1.233, 5.772, 21.973], [9.984, 9.908, 22.266], [1.235, 8.494, 21.78], [1.077, 3.198, 19.48], [9.046, 7.536, 17.667], [9.987, 8.54, 23.743], [2.983, 8.542, 23.736], [8.233, 1.997, 23.358], [2.981, 3.295, 23.729], [6.647, 7.218, 19.294], [8.405, 8.894, 16.07], [9.982, 3.293, 23.734], [4.732, 0.524, 21.97], [9.969, 9.757, 20.125], [6.425, 4.432, 20.207], [6.56, 9.698, 20.097], [9.873, 7.146, 20.005], [4.863, 8.207, 19.638], [3.014, 5.782, 17.869], [4.735, 5.776, 21.965], [1.285, 6.19, 18.873], [6.48, 3.294, 23.724], [2.94, 3.964, 19.954], [2.981, 9.91, 22.262], [6.461, 0.49, 18.296], [2.988, 6.1, 23.782], [8.086, 4.68, 18.194], [8.235, 0.52, 21.974], [9.961, 4.415, 20.072], [2.867, 9.735, 16.358], [6.518, 10.176, 16.258], [2.982, 0.854, 23.785], [6.862, 7.657, 16.119], [1.231, 0.522, 21.975], [4.73, 3.25, 21.77], [6.482, 9.911, 22.262], [1.519, 1.342, 18.804], [6.484, 6.1, 23.781], [4.924, 9.607, 18.157], [8.239, 3.245, 21.772], [8.235, 5.773, 21.97], [10.278, 0.269, 18.392], [4.875, 3.248, 19.619], [4.731, 2.0, 23.354], [4.736, 7.246, 23.36], [9.984, 6.098, 23.786], [9.984, 4.66, 22.258], [6.61, 1.956, 19.696], [1.235, 7.245, 23.364], [4.518, 7.136, 17.578], [6.486, 8.542, 23.734], [3.022, 9.548, 20.099], [4.734, 8.498, 21.778], [6.48, 0.853, 23.782], [1.401, 7.929, 19.846], [6.427, 6.064, 17.493], [3.107, 0.183, 18.249], [9.764, 5.158, 16.319], [3.981, 8.136, 14.478], [8.499, 2.354, 14.652], [8.243, 3.814, 16.061], [4.777, 3.456, 16.108], [10.316, 0.977, 14.429], [7.115, 1.227, 15.284], [8.563, 7.434, 13.501], [1.359, 8.706, 16.311], [8.306, 9.928, 18.063], [5.636, 2.311, 11.994], [10.39, 8.224, 15.004], [7.325, 5.883, 11.884], [0.753, 2.746, 14.987], [4.929, 8.687, 16.121], [6.417, 4.725, 15.884], [3.071, 4.614, 16.047], [3.283, 6.975, 19.787], [9.617, 2.06, 19.069]]}, "structure_after_r2SCAN": {"cell_angstrom": [10.5, 10.5, 29.0], "elements": "O O O Si O O Si O O Si Si Si O O Si Si O Si O Si O Si Si Si O O Si O Si O O O Si Si O O Si O O Si O O Si O O O O O O O O O O Si O Si Si O O Si O O O O O O O O Si O O O O O O O Hf Hf Hf Hf Hf Hf O Hf O Hf O O O O Hf O Hf O O O Hf O O Hf O O O O O O Hf Hf O O O O Hf Hf O O O O O O O O O O Hf O O O O O Hf Hf Hf Hf O Hf O Hf O O O O O Hf In In O O O In In In Ti O Ti O O O O O In O O O O", "tags": "100100001000001110111101111100100010100001000010111100110001100001110101211222212111111212221122221122111111212121212111212221212211222212121221111111111111111111111", "positions_angstrom": [[1.239, 0.016, 13.019], [1.394, 6.51, 7.469], [8.62, 4.161, 5.212], [0.446, 6.388, 10.989], [8.257, 10.079, 8.751], [5.277, 7.773, 5.683], [3.845, 8.242, 6.251], [9.301, 0.424, 6.65], [5.679, 8.757, 9.778], [4.896, 7.31, 8.962], [1.675, 0.043, 8.837], [8.517, 4.153, 8.34], [9.757, 8.275, 7.383], [2.667, 0.768, 7.8], [7.192, 9.512, 10.016], [6.95, 2.069, 10.997], [5.666, 2.047, 14.79], [6.628, 7.547, 6.537], [4.359, 6.11, 9.843], [2.485, 0.125, 12.001], [4.032, 2.197, 9.928], [7.491, 7.475, 12.262], [4.367, 3.67, 6.254], [4.398, 8.165, 12.87], [8.606, 10.424, 14.452], [9.914, 5.204, 11.469], [8.372, 4.759, 11.216], [0.406, 7.582, 12.104], [2.022, 5.938, 6.086], [6.277, 7.185, 8.104], [7.955, 8.41, 10.997], [3.202, 4.806, 6.12], [3.911, 0.792, 6.79], [8.727, 9.536, 7.301], [6.549, 2.578, 9.508], [3.847, 7.892, 7.855], [10.326, 7.256, 13.597], [3.892, 2.138, 5.832], [4.679, 3.568, 7.844], [0.535, 7.675, 8.19], [0.061, 2.708, 6.38], [8.079, 3.162, 11.524], [7.195, 4.681, 5.882], [7.486, 8.92, 6.47], [1.434, 8.998, 8.433], [0.747, 5.16, 5.37], [1.319, 9.16, 17.998], [3.81, 9.864, 6.009], [0.018, 7.043, 9.585], [7.152, 0.445, 10.888], [6.055, 8.079, 12.748], [3.142, 1.617, 12.285], [7.202, 4.192, 7.42], [10.064, 4.243, 6.031], [0.574, 5.864, 13.931], [3.472, 5.674, 11.165], [5.148, 2.332, 8.772], [7.341, 6.294, 5.821], [0.371, 0.977, 8.636], [4.144, 2.586, 11.497], [2.09, 0.058, 10.408], [2.702, 7.331, 5.497], [9.688, 4.899, 7.483], [8.979, 2.593, 8.456], [5.714, 4.137, 5.404], [1.908, 5.724, 10.808], [3.837, 4.182, 11.669], [8.156, 4.962, 9.645], [9.943, 1.676, 7.505], [3.817, 6.783, 12.254], [5.21, 1.019, 7.786], [3.657, 9.468, 12.212], [10.196, 0.951, 23.567], [4.778, 1.838, 17.995], [1.286, 4.202, 17.528], [1.447, 3.344, 21.552], [3.199, 4.762, 22.033], [1.446, 2.099, 23.139], [8.452, 7.344, 23.142], [10.118, 5.893, 18.09], [6.699, 4.763, 22.032], [8.342, 3.419, 19.468], [4.995, 4.624, 17.855], [8.546, 8.49, 19.372], [7.586, 2.047, 16.83], [1.247, 4.595, 15.334], [2.047, 7.097, 16.41], [8.458, 8.593, 21.56], [10.683, 10.462, 16.208], [1.448, 5.872, 21.752], [10.199, 10.008, 22.045], [1.45, 8.593, 21.559], [1.286, 3.3, 19.263], [9.245, 7.636, 17.472], [10.202, 8.64, 23.522], [3.198, 8.642, 23.515], [8.448, 2.097, 23.137], [3.196, 3.394, 23.508], [6.856, 7.322, 19.107], [8.588, 8.962, 15.867], [10.197, 3.393, 23.513], [4.947, 0.623, 21.749], [10.178, 9.865, 19.912], [6.637, 4.534, 19.985], [6.774, 9.808, 19.886], [10.074, 7.25, 19.797], [5.066, 8.298, 19.427], [3.204, 5.875, 17.694], [4.95, 5.876, 21.744], [1.487, 6.253, 18.723], [6.696, 3.393, 23.503], [3.157, 4.072, 19.727], [3.196, 10.01, 22.042], [6.659, 0.59, 18.089], [3.203, 6.199, 23.561], [8.288, 4.793, 17.986], [8.45, 0.62, 21.753], [10.169, 4.517, 19.861], [3.067, 9.852, 16.173], [6.677, 10.272, 16.053], [3.198, 0.953, 23.564], [7.034, 7.755, 15.96], [1.446, 0.621, 21.754], [4.945, 3.35, 21.549], [6.697, 10.011, 22.041], [1.726, 1.447, 18.608], [6.7, 6.2, 23.56], [5.129, 9.695, 17.96], [8.454, 3.344, 21.551], [8.45, 5.873, 21.749], [10.476, 0.381, 18.176], [5.094, 3.343, 19.399], [4.946, 2.099, 23.133], [4.951, 7.346, 23.139], [10.198, 6.198, 23.565], [10.199, 4.759, 22.037], [6.846, 2.064, 19.469], [1.45, 7.345, 23.144], [4.717, 7.221, 17.415], [6.701, 8.642, 23.513], [3.231, 9.656, 19.888], [4.949, 8.598, 21.557], [6.695, 0.953, 23.562], [1.588, 8.027, 19.63], [6.633, 6.147, 17.308], [3.31, 0.289, 18.047], [9.961, 5.228, 16.132], [4.034, 8.11, 14.418], [8.674, 2.434, 14.434], [8.427, 3.917, 15.82], [4.968, 3.609, 15.849], [10.467, 1.061, 14.274], [7.282, 1.316, 15.082], [8.661, 7.473, 13.453], [1.568, 8.815, 16.107], [8.511, 10.028, 17.848], [5.675, 2.32, 11.97], [10.534, 8.288, 14.869], [7.385, 5.864, 11.911], [0.935, 2.82, 14.792], [5.112, 8.77, 15.942], [6.62, 4.851, 15.65], [3.256, 4.738, 15.85], [3.477, 7.083, 19.598], [9.833, 2.184, 18.819]]}, "run_times": ["melt and quench of 2 cells with the learned potential PET-MAD, 64 runs (165 atoms): 2,012 to 5,506 s each on 4 vCPUs (AMD EPYC, Intel Xeon).", "r²SCAN relaxation, 127 runs (165 atoms): 102 to 1,129 s each on 16 vCPUs (AMD EPYC, Intel Xeon).", "HSE06 single point, 4 runs (165 atoms): 474 to 1,427 s each on 16 vCPUs (AMD EPYC, Intel Xeon)."]}